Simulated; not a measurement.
{"formula": "BaAg2AuBr8", "space_group": "P-1", "property": "plasma frequency and Fermi velocity", "method": {"name": "r²SCAN+rVV10", "program": "The DFT code and BoltzTraP2 26.3.1", "known_error": "In our tests on 28 metals, its plasma frequencies missed the measured ones by 13% in the median and were mostly too high, most of all in the magnets Fe and FeSn, at 1.7 and 2.6 times the measured."}, "notes": ["BoltzTraP2 interpolated the bands from 842 irreducible k-points. The sums over the Fermi surface are at 300 K, without spin–orbit coupling. The plasma frequency is Drude's, unscreened. All electrons are taken to have one mean free path λ, which isn't calculated. Correlations that make electrons heavier are left out."], "caution": "Some of these results are doubtful; see the notes after them.", "structure": {"cell": {"a": 5.428, "b": 8.874, "c": 8.725, "alpha": 109.37, "beta": 110.06, "gamma": 88.21}, "sites": [["Ag", "2i", 0.2988, 0.6557, 0.5589], ["Ba", "1a", 0, 0, 0], ["Au", "1c", 0, 0.5, 0], ["Br", "2i", 0.1921, 0.3392, 0.4293], ["Br", "2i", 0.2141, 0.745, 0.2422], ["Br", "2i", 0.3857, 0.3513, 0.078], ["Br", "2i", 0.3588, 0.958, 0.7459]], "relaxed_in": "r²SCAN+rVV10", "starting_structure": "a calculated one from the Alexandria database"}, "values": {"plasma_frequency_eV": 1.56, "rms_fermi_velocity_1e5_m_per_s": 3.09, "resistivity_times_mean_free_path_1e-16_ohm_m2": 67.5, "lowest_plasma_frequency_eV": 0.08, "highest_plasma_frequency_eV": 2.69, "resistivity_times_mean_free_path_along_best_axis_1e-16_ohm_m2": 22.6, "resistivity_times_mean_free_path_along_worst_axis_1e-16_ohm_m2": null}, "ground_state": {"method": "r²SCAN+rVV10", "program": "dft", "energy_above_hull_meV_per_atom": 58, "magnetic_order": "none"}, "notes_on_the_results": {"notes": ["The plasma frequency is 2.69 eV along a, 0.17 at 18° from the normal to the ac plane and 0.08 at 21° from [1−11], with a root mean square of 1.56. On their own k-mesh, these sums have 0.30 states per eV and atom at the Fermi level.", "The resistivity times λ is 22.6 × 10⁻¹⁶ Ω m² along a, 4900 at 13° from the normal to the ac plane and 22000 at 21° from [101], with a harmonic mean of 67.5. A product of over 999 isn't given as a value, since it is only rough, and the k-mesh's noise can make it far too low.", "A plasma frequency under 0.2 eV may be mostly the k-mesh's noise.", "Its free electrons move almost only along one direction. Such a metal often opens a gap by a Peierls distortion, which needs a larger cell or less symmetry than the relaxation allows.", "The remaining notes are on the crystal's structure and ground state.", "The crystal's relaxation moved far from the starting structure.", "The ground state's Fermi level lies about 0.3 eV below a gap of about 0.3 eV, with 1 hole between them for every 12 atoms.", "In our runs, under 1% of the halogen-rich crystals that began from a measured structure were metals without moments. So the real crystal may distort, split its valences or take moments, and have a gap, though HSE06 seldom opened one in such a metal's own structure."]}, "run_times": {"this_property": ["r²SCAN+rVV10 single point with band energies, 5 runs (12 atoms, 140 k-points): from 17 s (bands at 122 k-points) to 53 s (bands at 842 k-points) on 16 vCPUs, summing to 2.6 min.", "BoltzTraP2, band interpolation and Boltzmann transport, 3 runs (12 atoms, 2 bands): from 1 s (122 irreducible k-points) to 5 s (842 irreducible k-points) on 4 vCPUs (AMD EPYC), summing to 8 s.", "Together these used 42 vCPU-minutes."]}}